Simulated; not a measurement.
{"formula": "Ba2LaTaO6", "space_group": "C2/m", "property": "a calculation that gave no result", "of": {"calculation": "band gap's change with temperature"}, "method": {"name": "the non-adiabatic theory of Allen, Heine and Cardona, with r²SCAN's electrons and harmonic phonons from displaced atoms in a supercell", "program": "VASP 6.6.1, and our DFT code for the ground state and the response to a field"}, "notes": ["The remaining notes are on the crystal's structure and ground state.", "In a wide-gap oxide of Ti, V, Nb, Ta, Mo or W, the gap in r²SCAN is typically 0 to 15% below the measured edge of absorption, by our tests."], "structure": {"cell": {"a": 10.533, "b": 6.094, "c": 6.169, "beta": 125.14}, "sites": [["Ba", "4i", 0.2479, 0, 0.7412], ["La", "2a", 0, 0, 0], ["Ta", "2d", 0, 0.5, 0.5], ["O", "4i", 0.2738, 0, 0.2023], ["O", "8j", 0.0394, 0.269, 0.3145]], "relaxed_in": "r²SCAN", "starting_structure": "a calculated one from the Materials Project"}, "ground_state": {"method": "r²SCAN", "program": "our DFT code", "energy_above_hull_meV_per_atom": 0, "magnetic_order": "none"}, "notes_on_the_results": {"notes": ["In VASP's runs for the vibrations, its electrons didn't reach self-consistency within our tolerance and number of steps."]}, "run_times": {"this_calculation": ["Our DFT code, r²SCAN single point, 8 runs (10 atoms): from 7 s (60 k-points) to 16 s (6×6×6 k-mesh) on 4 vCPUs (AMD EPYC), summing to 1.8 min.", "Our DFT code, r²SCAN DFPT permittivity and Born charges with their ground state (10 atoms, 60 k-points, further k-points of its own for the field's response): 12 s on 16 vCPUs (AMD EPYC).", "The learned potential PET-MAD, relaxation, and quasi-harmonic phonons in supercells (10-atom unit cell): 3.0 min on 4 vCPUs (AMD EPYC).", "Our DFT code, r²SCAN single point with band energies, 7 runs (10 atoms, 60 k-points, bands at 75 k-points): 14 to 16 s each on 4 vCPUs (AMD EPYC), summing to 1.7 min.", "The learned potential PET-OMat, relaxation, and quasi-harmonic phonons in supercells (10-atom unit cell): 2.1 min on 4 vCPUs (AMD EPYC)."]}}